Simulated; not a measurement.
{"formula": "Y2Fe", "space_group": "C2/m", "property": "plasma frequency and Fermi velocity", "method": {"name": "r²SCAN", "program": "The DFT code and BoltzTraP2 26.3.1", "known_error": "In our tests on 28 metals, its plasma frequencies missed the measured ones by 13% in the median and were mostly too high, most of all in the magnets Fe and FeSn, at 1.7 and 2.6 times the measured."}, "notes": ["BoltzTraP2 interpolated the bands from 1527 irreducible k-points. The sums over the Fermi surface are at 300 K, without spin–orbit coupling. The plasma frequency is Drude's, unscreened. All electrons are taken to have one mean free path λ, which isn't calculated. Correlations that make electrons heavier are left out.", "These are the figures of the magnetic order that is given, and can change much with that order.", "The remaining notes are on the crystal's structure and ground state.", "r²SCAN puts the magnetic metals Cr, Fe and Co too low in energy beside many of their compounds, so one that has been made can seem unstable, most of all where that element is among its competing phases.", "r²SCAN can give a metal moments that are too large, or that the real one lacks, and can choose the wrong order."], "structure": {"cell": {"a": 12.326, "b": 3.807, "c": 8.263, "beta": 126.61}, "sites": [["Y", "4i", 0.0809, 0, 0.3683], ["Y", "4i", 0.3246, 0, 0.9126], ["Fe", "4i", 0.3943, 0, 0.3406]], "relaxed_in": "r²SCAN", "starting_structure": "a calculated one from the Alexandria database"}, "values": {"plasma_frequency_eV": 1.83, "rms_fermi_velocity_1e5_m_per_s": 2.13, "resistivity_times_mean_free_path_1e-16_ohm_m2": 35.0, "lowest_plasma_frequency_eV": 1.47, "highest_plasma_frequency_eV": 2.0, "resistivity_times_mean_free_path_along_best_axis_1e-16_ohm_m2": 27.7, "resistivity_times_mean_free_path_along_worst_axis_1e-16_ohm_m2": 52.0}, "ground_state": {"method": "r²SCAN", "program": "dft", "energy_above_hull_meV_per_atom": 98, "magnetic_order": "antiferromagnetic"}, "notes_on_the_results": {"notes": ["The plasma frequency is 2.00 eV at 19° from the normal to the ab plane, 1.96 along b and 1.47 at 19° from a, with a root mean square of 1.83. On their own k-mesh, these sums have 0.73 states per eV and atom at the Fermi level.", "The resistivity times λ is 27.7 × 10⁻¹⁶ Ω m² along b, 33.0 at 19° from the normal to the ab plane and 52.0 at 19° from a, with a harmonic mean of 35.0."]}, "run_times": {"this_property": ["r²SCAN single point with band energies, 9 runs (12 atoms, 324 k-points, spin-polarised): from 33 s (bands at 69 k-points) to 2.2 min (bands at 514 k-points) on 16 vCPUs (AMD EPYC), summing to 13 min.", "BoltzTraP2, band interpolation and Boltzmann transport, 4 runs (12 atoms, 18 bands): from 4 s (69 irreducible k-points) to 14 s (1,527 irreducible k-points) on 4 vCPUs (AMD EPYC), summing to 28 s.", "Together these used 3.5 vCPU-hours."]}}